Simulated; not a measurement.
{"formula": "CrOF", "space_group": "Cmcm", "property": "one free layer's structure and bands, and the energy to peel it off the crystal", "method": {"name": "r²SCAN+U+rVV10 (U = 1 eV on Cr), with HSE06 for the gap that is marked so", "program": "dft", "known_error": "Layers with moments or a Hubbard U are all but untested against measurement, and in our tests of r²SCAN+rVV10 on others its exfoliation energies lay within the wide scatter of measurements for three crystals and 35% under the one measurement for a fourth, the gaps of 11 monolayers were on average a fifth narrower than tunnelling spectra give on a substrate (which itself narrows them), and the ionisation energies of three dichalcogenides were within 0.15 eV of the usual values on a substrate, so that with the narrow gaps their affinities came out 0.4 to 0.6 eV too large, while wide-gap BN's ionisation energy was 1.5 eV too small. Those tests were all without HSE06."}, "notes": ["The layer's gap and levels depend on the Hubbard U, and on the program: in our tests on three such layers, two programs' gaps differed by 0.03 to 0.5 eV.", "The layer's values leave out spin–orbit coupling.", "The free layer keeps the order of spins that it has within the crystal, and no other was tried.", "The shortest contact between the crystal's layers is F–F.", "The layer was relaxed with about 14 Å of vacuum between its images, keeping its symmetry, and wasn't tested for distortions or unstable vibrations. Its cell is converged to about 0.3% by its stress, with any steps made between relaxations in fixed cells.", "The space group and the ground state are the bulk crystal's, as are the sizes of the errors in the later notes, though their warnings about the method hold for the layer too.", "The remaining notes are on the crystal's structure and ground state.", "In our tests on oxides, the gap in r²SCAN with a U missed measured ones by 0.5 eV on average, and was about as often too wide as too narrow.", "r²SCAN+U+rVV10 can choose the wrong magnetic order, or give one to a crystal that really has none."], "caution": "Some of these results are doubtful; see the notes after them.", "values": {"exfoliation_energy_meV_per_Å2": 11.4, "exfoliation_energy_meV_per_atom": 22, "exfoliation_energy_from_a_better_stacking_meV_per_Å2": 26.4, "layer_band_gap_eV": 2.47, "layer_gap_is_direct": true, "layer_valence_top_at": "Γ", "layer_conduction_bottom_at": "Γ", "layer_band_gap_hse06_eV": 4.11, "layer_ionisation_energy_eV": 7.4, "layer_electron_affinity_eV": 4.93, "layer_magnetic_order": "ferromagnetic", "layer_net_moment_μB_per_formula_unit": 3.0, "layer_thickness_between_outermost_nuclei_Å": 4.2, "layer_strain_when_freed_percent": {"least": -0.3, "greatest": 0.1}, "layer_spacing_in_the_crystal_Å": 6.51, "shortest_contact_between_layers_Å": 2.77}, "structure": {"free_layer": {"layer_group_in_its_standard_setting": "pmmn", "cell": {"a": 2.976, "b": 3.881, "gamma": 90.0}, "columns": ["element", "x", "y", "height_Å", "moment_within_its_sphere_μB"], "atoms": [["Cr", 0.25, 0.25, -0.859, 2.44], ["Cr", 0.75, 0.75, 0.859, 2.44], ["O", 0.25, 0.75, -0.465, 0.0], ["O", 0.75, 0.25, 0.465, 0.0], ["F", 0.75, 0.25, -2.098, 0.04], ["F", 0.25, 0.75, 2.098, 0.04]], "relaxed_in": "r²SCAN+U+rVV10 (U = 1 eV on Cr)"}, "bulk_crystal": {"cell": {"a": 3.878, "b": 13.027, "c": 2.985}, "sites": [["Cr", "4c", 0, 0.1842, 0.25], ["O", "4c", 0, 0.7143, 0.25], ["F", "4c", 0, 0.9103, 0.25]], "relaxed_in": "r²SCAN+U+rVV10 (U = 1 eV on Cr)", "starting_structure": "a calculated one from the Alexandria database"}}, "ground_state": {"method": "r²SCAN+U+rVV10", "program": "dft", "energy_above_hull_meV_per_atom": 72, "magnetic_order": "ferromagnetic", "kind_of_order_is_decided_in_this_method": false}, "notes_on_the_results": {"notes": ["By an estimate from runs of rigid layers, the crystal would gain 15.0 meV/Å² by sliding its layers to another stacking.", "Where the edges lie is less sure than the gap, since other valleys may come close.", "In HSE06, by the DFT code, at the same positions and without spin–orbit coupling, the layer's gap is 4.11 eV. The crystal's gap in HSE06 is 4.09 eV.", "The remaining notes are on the crystal's structure and ground state.", "Another structure of this formula, one from the Materials Project in space group Pmmn, lies 29 meV per atom below the crystal.", "The magnetic order is undecided, since the lowest states are too close to rank with confidence."]}, "run_times": {"this_property": ["r²SCAN+U+rVV10 single point, 20 runs (6 atoms, spin-polarised): from 9 s to 19 s (both of those: 240 k-points) on 4 vCPUs (AMD EPYC), summing to 4.3 min.", "r²SCAN+U+rVV10 relaxation in a fixed cell, 4 runs (6 atoms, 48 k-points, spin-polarised, cell with vacuum): from 16 s (4 steps) to 18 s (5 steps) on 4 vCPUs (AMD EPYC), summing to 68 s.", "r²SCAN+U+rVV10 single point with band energies (6 atoms, 48 k-points, bands at 76 k-points, spin-polarised, cell with vacuum): 13 s on 16 vCPUs (AMD EPYC).", "r²SCAN+U+rVV10 single point with band energies (6 atoms, 48 k-points, bands at 20 k-points, spin-polarised, cell with vacuum): 23 s on 4 vCPUs (AMD EPYC).", "HSE06 single point with band energies, 2 runs (6 atoms, spin-polarised): 17 s (96 k-points, bands at 3 k-points) and 24 s (42 k-points, bands at 7 k-points) on 16 vCPUs (AMD EPYC).", "Together these used 38 vCPU-minutes."]}}